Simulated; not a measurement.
{"formula": "La2PdCu5", "space_group": "Cmcm", "property": "optical response and colour of a metal", "method": {"name": "r²SCAN", "program": "dft", "known_error": "In our tests on 21 metals, its reflectance near 633 nm missed the measured one by 4 percentage points in the median, but by 19 to 28 in copper, TiN and AuAl₂, and in an earlier test by 38 in VN."}, "notes": ["The spectrum is that of independent particles, without local fields or spin–orbit coupling. The free electrons' damping isn't calculated, but taken as 0.1 eV. The transitions between bands are smeared by 0.1 eV, and their lifetimes, which would smooth peaks and dips, are left out.", "A reflectance is a flat surface's at normal incidence, and the colour is that of its mirror reflection in daylight. They and ε are means over polarisations. The film is free-standing and has that mean ε, and the sunlight is AM1.5G. The sphere is far smaller than the wavelength, and a value for a range is a mean over photon energy.", "r²SCAN puts the filled d bands of Cu too high, so any transitions from them begin too low, in a true metal by some tenths of an eV. r²SCAN misplaces the f levels of La, so the transitions from or to them are unreliable.", "The lowest plasmon is taken as the first energy at which ε₁ rises through zero with an ε₂ under 2, or under 5 if that zero is sharp. The strongest peak of energy loss can lie far higher. Over 8 eV ε₁ often grazes zero, so the plasmon can be many eV wide, and another zero could have counted. Its energy hasn't been tested against measurement."], "structure": {"cell": {"a": 4.18, "b": 15.717, "c": 8.986}, "sites": [["La", "4a", 0, 0, 0], ["La", "4c", 0, 0.2038, 0.25], ["Pd", "4c", 0, 0.5612, 0.25], ["Cu", "4c", 0, 0.3956, 0.25], ["Cu", "8f", 0, 0.1764, 0.6168], ["Cu", "8f", 0, 0.3383, 0.512]], "relaxed_in": "r²SCAN", "starting_structure": "a calculated one from the Alexandria database"}, "values": {"unscreened_plasma_energy_of_free_electrons_eV": 3.48, "least_unscreened_plasma_energy_over_polarisations_eV": 2.47, "polarisation_of_plasmon_and_onset": "along a", "lowest_plasmon_eV": 11.44, "interband_onset_eV": null, "reflectance_percent": {"450 nm": 50, "550 nm": 48, "633 nm": 58, "650 nm": 60}, "permittivity_at_633_nm": {"ε1": -5.8, "ε2": 14}, "interband_ε2": {"0.5 eV": 94, "0.75 eV": 58, "1 eV": 39, "1.25 eV": 28, "1.5 eV": 20, "2 eV": 13, "3 eV": 12, "5 eV": 5.8}, "plasmonic_quality_−ε1/ε2_at_633_nm": 0.42, "colour_CIELAB": {"L*": 76, "a*": 6, "b*": 1, "C*": 7}, "sunlight_absorbed_by_an_opaque_piece_percent": 38, "daylight_through_a_10_nm_film_percent": 34, "width_of_hyperbolic_range_eV": 0.0, "absorption_of_a_small_sphere_in_water_um2_per_um3": {"400 to 700 nm": 20, "700 to 1350 nm": 5.2}, "mean_interband_ε2_from_800_to_2500_nm": 43}, "ground_state": {"method": "r²SCAN", "program": "dft", "energy_above_hull_meV_per_atom": 46, "magnetic_order": "none"}, "notes_on_the_results": {"notes": ["The free electrons' plasma energy is 3.48 eV (4.0 along a, 2.5 along b and 3.8 along c). The plasmon is given for light polarised along a, where the crystal conducts best. That polarisation's ε₁ first rises through zero at 8.58 eV, but with an ε₂ of 2.0 that is too damped to count as a plasmon. With such a loss a zero counts only if its width is under a fifth of its energy, and this one's width is 4.46 eV. The lowest zero that is sharp, or has little loss, is the plasmon at 11.44 eV.", "For light polarised along a, the ε₂ of the transitions between bands is already over 1 at 0.3 eV, the lowest energy that is looked at, so no onset is given. A clear window, in which it stays under 1 just above the plasmon, is looked for only where the plasmon lies under 5 eV.", "At 633 nm, depending on the polarisation, it reflects 60% along a, 58% along b and 57% along c, a contrast of 4 points by the unrounded values.", "The absorption of a small sphere of it in water has no strong, clear peak between 0.5 and 5 eV, but rises to 90 μm² per μm³ by 5 eV. The sphere's plasmon needs ε₁ near −3.5 and a small ε₂.", "From 2.28 eV to 2.67 eV, ε₁ is negative for one polarisation and positive for another. But to count as hyperbolic it has to be larger in size than ε₂ in both, and no such range is 0.05 eV wide. Within that stretch it comes nearest at 2.52 eV, where ε is −0.03 + 13i along a, −2.0 + 14i along b and 0.55 + 12i along c."]}, "run_times": {"this_property": ["r²SCAN single point with independent-particle optics (16 atoms, 270 k-points, 282 bands, k·p interpolation between the k-points): 2.9 min on 16 vCPUs (Intel Xeon)."]}}